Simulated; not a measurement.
{"formula": "Li2RhSi2", "space_group": "R-3m", "property": "electric field gradients and quadrupole couplings", "method": {"name": "r²SCAN", "program": "dft", "known_error": "In our tests on 74 crystals, 83 quadrupole couplings of various elements lay typically 10% from the measured ones, and within 25% four times in five, though small ones can be far off."}, "notes": ["The gradients are for atoms at rest. Vzz is the tensor's principal value of largest size. A coupling is the size of eQVzz/h, for the isotope's tabulated quadrupole moment Q (Stone, IAEA, INDC(NDS)-0833, 2021)."], "caution": "Some of these results are doubtful; see the notes after them.", "values": {"sites": {"Li": {"Vzz_1e21_V_per_m2": -0.08, "asymmetry": 0.0, "Vzz_axis": "along c (along its bonds to Rh and Si)", "isotope": "7Li", "quadrupole_coupling_size_MHz": 0.079, "highest_NQR_line_MHz": 0.04}, "Rh": {"Vzz_1e21_V_per_m2": 2.3, "asymmetry": 0.0}, "Si": {"Vzz_1e21_V_per_m2": 4.16, "asymmetry": 0.0}}}, "structure": {"cell": {"a": 4.05, "c": 13.099}, "sites": [["Li", "6c", 0, 0, 0.1979], ["Rh", "3a", 0, 0, 0], ["Si", "6c", 0, 0, 0.3992]], "relaxed_in": "r²SCAN", "starting_structure": "a guess, made by putting other elements into another crystal's structure, and relaxing or resizing it with learned potentials"}, "ground_state": {"method": "r²SCAN", "program": "dft", "energy_above_hull_meV_per_atom": 18, "magnetic_order": "none"}, "notes_on_the_results": {"notes": ["At Rh and Si, a coarser mesh of k-points may change the gradient by up to a quarter, or by 0.04 × 10²¹ V/m² where it is small."]}, "run_times": {"this_property": ["r²SCAN single point with electric field gradients (5 atoms, 6,400 k-points): 8 s on 16 vCPUs (Intel Xeon).", "r²SCAN single point with electric field gradients (5 atoms, 3,125 k-points): 5 s on 4 vCPUs (AMD EPYC).", "Together these used 2.5 vCPU-minutes."]}}